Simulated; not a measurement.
{"formula": "GdAuSe2", "space_group": "P-42_1m", "property": "Bader charges", "method": {"name": "r²SCAN, with Bader's analysis of the density", "program": "our DFT code", "known_error": "In our tests on over 100 crystals, our DFT code's and VASP's mean charges of an element differed by 0.01 e in the median, and by about 0.3 e at most, in perchlorates, where our DFT code's match a calculation with all the electrons."}, "notes": ["A Bader charge is not an oxidation state: in a salt it's usually smaller, and in an alloy it also counts how the atoms share the space.", "Our own script averages the atoms' charges, and gives any maximum of the density on a bond between two like atoms of a non-metal or metalloid to those atoms.", "The values leave out spin–orbit coupling.", "The remaining notes are on the crystal's structure and ground state.", "r²SCAN can choose the wrong magnetic order, or give one to a crystal that really has none."], "caution": "The crystal's structure or ground state is in some doubt; see the notes after the results.", "values": {"mean_charges_e": {"Gd": 1.85, "Au": -0.11, "Se": -0.87}, "mean_basin_volumes_Å3": {"Gd": 17.0, "Au": 25.3, "Se": 28.2}}, "structure": {"cell": {"a": 6.609, "c": 4.517}, "sites": [["Gd", "2c", 0, 0.5, 0.1935], ["Au", "2a", 0, 0, 0], ["Se", "4e", 0.2001, 0.7001, 0.7149]], "relaxed_in": "r²SCAN", "starting_structure": "a calculated one from the Alexandria database"}, "ground_state": {"method": "r²SCAN", "program": "our DFT code", "energy_above_hull_meV_per_atom": 83, "magnetic_order": "antiferromagnetic"}, "notes_on_the_results": {"notes": ["The remaining notes are on the crystal's structure and ground state.", "Another structure of this formula, one built by analogy with a form of GdCuSe₂, in space group Pbcm, lies 18 meV per atom below the crystal.", "At its size, the gap in r²SCAN is typically 20 to 40% too narrow, by our tests, and can be under half the real one."]}, "run_times": {"this_property": ["Our DFT code, r²SCAN single point with Bader charges (16 atoms, 96 k-points, spin-polarised): 98 s on 16 vCPUs (Intel Xeon)."]}}